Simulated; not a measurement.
{"material": "monolayer h-BN on NbN(100)", "family": "monolayer boron nitride on conductors", "design": {"channel": "h-BN", "contact": "NbN", "face": null}, "system": "monolayer h-BN on NbN(100)", "channel": "h-BN", "contact": "NbN", "contact_structure": "rock salt", "contact_face": "(100)", "method": "One unstrained sheet on a slab of the contact, relaxed in r²SCAN+rVV10 by our DFT code, with 0.1 eV of Gaussian smearing, from a structure that the learned potential PET-MAD had chosen and relaxed. The free sheet's HSE06 band edges, with spin–orbit shifts from r²SCAN in VASP, are placed by the electrostatic potential at the sheet's innermost atoms. The values are the cells' weighted mean.", "check_against_measurements": {"summary": "Against published spectra on nine clean conductors (graphite, and faces of Cu, Ni, Pt, Ir, Rh and Ru, such as those of Fernandez et al.), the hole barriers were all too low, by 0.49 eV on average. The change from one contact to another was 0.40 eV off (root mean square), against 0.93 for predicting no change, or 0.39 against 0.52 without Ni. Rh counts at the upper of its two bands, and Ru at an upper band that was read by eye from a figure of Brugger et al. (2008). With the value that they state, the change is 1.14 eV off, against 1.44. A tenth measured contact gave no result. The other properties, the metallic compounds and the layered conductors but graphite weren't compared. These figures are from single relaxations, with no second start close to the contact.", "properties": {"hole barrier": {"bar": "missed, with an error in a change of 1.14 eV if Ru counts at its source's own value, against a bar of 0.40 and 1.44 for predicting no change, though the least resolved change rests on the 0.40 eV that its upper band gives", "least_change_taken_as_resolved": "0.4 eV"}}}, "known_limit": "A grown sheet's large moiré, with its tightly and loosely bound regions, isn't represented. Free h-BN's calculated conduction edge lies at Γ and near the vacuum level, so it is probably a diffuse state outside the sheet, which a contact would move. It was shifted rigidly all the same. The barrier to the sheet's own band at K is about 0.5 eV higher.", "limits": "This is an ideal, clean and static contact to an undoped sheet, unlike a metal that is evaporated straight onto one. The free sheet's edges are moved rigidly, which leaves out the contact's screening of the gap and the mixing of their states. Barriers read from transistors can be far lower. Only pure Fe, Co and Ni have spin, and no charge density wave is looked for, though a contact's free top layer can relax into one. The sheet can shift one thin slab's work function by up to about 0.3 eV.", "definitions": "The electron barrier is the sheet's conduction edge less the Fermi level, and the hole barrier the Fermi level less its valence edge. The spacing is between the two facing planes of atoms. The work of separation parts the two without letting either relax.", "free_sheet": {"structure": "honeycomb", "lattice_A": [2.499, 2.499], "ionisation_energy_eV": 6.576, "electron_affinity_eV": 0.955}, "values": {"electron_barrier_eV": 1.265, "hole_barrier_eV": 4.356, "work_function_of_slab_underside_eV": 3.12, "vacuum_level_change_on_adding_sheet_eV": -0.707, "rigid_work_of_separation_J_per_m2": 0.554, "spacing_between_outer_planes_A": 3.054}, "cells": [{"contact_thickness": "4 planes", "contact_strains": [0.0218, -0.0168], "area_A2": 48.69, "weight": 0.5, "values": {"electron_barrier_eV": 1.34, "hole_barrier_eV": 4.281, "work_function_of_slab_underside_eV": 3.14, "vacuum_level_change_on_adding_sheet_eV": -0.669, "rigid_work_of_separation_J_per_m2": 0.551, "spacing_between_outer_planes_A": 3.042}, "largest_force_eV_per_A": 0.029, "structure_from_learned_potential": {"cell_A": [[0.0, 4.329, 0.0], [-11.247, -2.165, 0.0], [0.0, 0.0, 25.054]], "symbols": ["B", "N", "B", "N", "B", "N", "B", "N", "B", "N", "B", "N", "B", "N", "B", "N", "B", "N", "Nb", "Nb", "Nb", "Nb", "Nb", "N", "N", "N", "N", "N", "Nb", "Nb", "Nb", "Nb", "Nb", "N", "N", "N", "N", "N", "Nb", "Nb", "Nb", "Nb", "Nb", "N", "N", "N", "N", "N", "Nb", "Nb", "Nb", "Nb", "Nb", "N", "N", "N", "N", "N"], "positions_A": [[-11.533, -1.097, 18.043], [-11.531, 0.344, 18.032], [-9.031, -1.106, 18.011], [-9.031, 0.341, 17.999], [-10.283, 1.063, 18.012], [-10.283, 2.506, 17.998], [-6.53, -1.098, 18.046], [-6.531, 0.344, 18.036], [-7.779, 1.063, 18.014], [-7.78, 2.506, 18.0], [-4.033, -1.103, 18.053], [-4.033, 0.342, 18.037], [-5.284, 1.066, 18.05], [-5.282, 2.508, 18.054], [-1.531, -1.098, 18.047], [-1.534, 0.343, 18.053], [-2.782, 1.061, 18.053], [-2.782, 2.507, 18.038], [-2.285, 2.152, 13.638], [-0.03, -0.019, 13.639], [-6.79, 2.147, 13.64], [-4.535, -0.012, 13.639], [-9.033, -0.008, 13.634], [-0.033, 2.147, 13.933], [-9.032, 2.153, 13.937], [-4.533, 2.152, 13.938], [-2.284, -0.014, 13.937], [-6.785, -0.016, 13.934], [-2.25, 0.0, 11.721], [0.0, 2.165, 11.721], [-6.748, 0.0, 11.721], [-4.499, 2.165, 11.721], [-8.998, 2.165, 11.721], [0.0, 0.0, 11.489], [-8.998, 0.0, 11.489], [-4.499, 0.0, 11.489], [-2.25, 2.165, 11.489], [-6.748, 2.165, 11.489], [-2.25, 2.165, 9.196], [0.0, 0.0, 9.196], [-6.748, 2.165, 9.196], [-4.499, 0.0, 9.196], [-8.998, 0.0, 9.196], [0.0, 2.165, 9.422], [-8.998, 2.165, 9.422], [-4.499, 2.165, 9.422], [-2.25, 0.0, 9.422], [-6.748, 0.0, 9.422], [-2.25, 0.0, 7.28], [0.0, 2.165, 7.28], [-6.748, 0.0, 7.28], [-4.499, 2.165, 7.28], [-8.998, 2.165, 7.28], [-11.247, -2.165, 7.0], [-8.998, 0.0, 7.0], [-4.499, 0.0, 7.0], [-2.25, 2.165, 7.0], [-6.748, 2.165, 7.0]]}, "structure_after_dft": {"cell_A": [[0.0, 4.329, 0.0], [-11.247, -2.165, 0.0], [0.0, 0.0, 25.054]], "symbols": ["B", "N", "B", "N", "B", "N", "B", "N", "B", "N", "B", "N", "B", "N", "B", "N", "B", "N", "Nb", "Nb", "Nb", "Nb", "Nb", "N", "N", "N", "N", "N", "Nb", "Nb", "Nb", "Nb", "Nb", "N", "N", "N", "N", "N", "Nb", "Nb", "Nb", "Nb", "Nb", "N", "N", "N", "N", "N", "Nb", "Nb", "Nb", "Nb", "Nb", "N", "N", "N", "N", "N"], "positions_A": [[-11.722, -1.474, 17.287], [-11.712, -0.034, 17.341], [-9.213, -1.487, 17.119], [-9.212, -0.036, 17.06], [-10.475, 0.681, 17.162], [-10.476, 2.128, 17.14], [-6.719, -1.474, 17.333], [-6.721, -0.034, 17.379], [-7.96, 0.686, 17.23], [-7.967, 2.129, 17.264], [-4.222, -1.485, 17.188], [-4.224, -0.036, 17.139], [-5.477, 0.687, 17.278], [-5.47, 2.13, 17.314], [-1.712, -1.474, 17.304], [-1.72, -0.034, 17.353], [-2.961, 0.682, 17.211], [-2.961, 2.129, 17.192], [-2.328, 2.167, 14.042], [0.112, 0.001, 14.043], [-6.71, 2.165, 14.026], [-4.452, 0.003, 14.052], [-9.034, 0.004, 14.059], [-0.031, 2.164, 14.335], [-8.935, 2.167, 14.359], [-4.513, 2.167, 14.381], [-2.202, 0.002, 14.332], [-6.739, 0.001, 14.332], [-2.25, 0.0, 12.119], [0.0, 2.165, 12.119], [-6.748, 0.0, 12.119], [-4.499, 2.165, 12.119], [-8.998, 2.165, 12.119], [0.0, 0.0, 11.89], [-8.998, 0.0, 11.89], [-4.499, 0.0, 11.89], [-2.25, 2.165, 11.89], [-6.748, 2.165, 11.89], [-2.25, 2.165, 9.598], [0.0, 0.0, 9.598], [-6.748, 2.165, 9.598], [-4.499, 0.0, 9.598], [-8.998, 0.0, 9.598], [0.0, 2.165, 9.814], [-8.998, 2.165, 9.814], [-4.499, 2.165, 9.814], [-2.25, 0.0, 9.814], [-6.748, 0.0, 9.814], [-2.25, 0.0, 7.678], [0.0, 2.165, 7.678], [-6.748, 0.0, 7.678], [-4.499, 2.165, 7.678], [-8.998, 2.165, 7.678], [-11.247, -2.165, 7.332], [-8.998, 0.0, 7.332], [-4.499, 0.0, 7.332], [-2.25, 2.165, 7.332], [-6.748, 2.165, 7.332]]}}, {"contact_thickness": "5 planes", "contact_strains": [0.0218, -0.0168], "area_A2": 48.69, "weight": 0.5, "values": {"electron_barrier_eV": 1.19, "hole_barrier_eV": 4.43, "work_function_of_slab_underside_eV": 3.101, "vacuum_level_change_on_adding_sheet_eV": -0.744, "rigid_work_of_separation_J_per_m2": 0.556, "spacing_between_outer_planes_A": 3.065}, "largest_force_eV_per_A": 0.031, "structure_from_learned_potential": {"cell_A": [[0.0, 4.329, 0.0], [-11.247, -2.165, 0.0], [0.0, 0.0, 27.241]], "symbols": ["B", "N", "B", "N", "B", "N", "B", "N", "B", "N", "B", "N", "B", "N", "B", "N", "B", "N", "Nb", "Nb", "Nb", "Nb", "Nb", "N", "N", "N", "N", "N", "Nb", "Nb", "Nb", "Nb", "Nb", "N", "N", "N", "N", "N", "Nb", "Nb", "Nb", "Nb", "Nb", "N", "N", "N", "N", "N", "Nb", "Nb", "Nb", "Nb", "Nb", "N", "N", "N", "N", "N", "Nb", "Nb", "Nb", "Nb", "Nb", "N", "N", "N", "N", "N"], "positions_A": [[-17.246, 1.075, 20.237], [-17.248, 2.516, 20.24], [-14.75, 1.072, 20.21], [-14.75, 2.514, 20.196], [-16.0, 3.24, 20.238], [-15.998, 4.682, 20.226], [-12.247, 1.072, 20.209], [-12.247, 2.514, 20.194], [-13.498, 3.232, 20.211], [-13.499, 4.679, 20.2], [-9.751, 1.075, 20.235], [-9.749, 2.516, 20.238], [-10.997, 3.24, 20.236], [-10.999, 4.682, 20.224], [-7.249, 1.07, 20.241], [-7.249, 2.515, 20.226], [-8.5, 3.235, 20.24], [-8.5, 4.68, 20.225], [-2.248, 2.162, 15.834], [-0.004, -0.015, 15.84], [-6.746, 2.158, 15.84], [-4.493, -0.015, 15.841], [-8.996, -0.007, 15.84], [0.0, 2.152, 16.081], [-8.996, 2.157, 16.087], [-4.497, 2.153, 16.081], [-2.248, -0.005, 16.084], [-6.748, -0.008, 16.088], [-2.25, 0.0, 13.793], [0.0, 2.165, 13.793], [-6.748, 0.0, 13.793], [-4.499, 2.165, 13.793], [-8.998, 2.165, 13.793], [0.0, 0.0, 13.826], [-8.998, 0.0, 13.826], [-4.499, 0.0, 13.826], [-2.25, 2.165, 13.826], [-6.748, 2.165, 13.826], [-2.25, 2.165, 11.693], [0.0, 0.0, 11.693], [-6.748, 2.165, 11.693], [-4.499, 0.0, 11.693], [-8.998, 0.0, 11.693], [0.0, 2.165, 11.499], [-8.998, 2.165, 11.499], [-4.499, 2.165, 11.499], [-2.25, 0.0, 11.499], [-6.748, 0.0, 11.499], [-2.25, 0.0, 9.2], [0.0, 2.165, 9.2], [-6.748, 0.0, 9.2], [-4.499, 2.165, 9.2], [-8.998, 2.165, 9.2], [-11.247, -2.165, 9.448], [-8.998, 0.0, 9.448], [-4.499, 0.0, 9.448], [-2.25, 2.165, 9.448], [-6.748, 2.165, 9.448], [-2.25, 2.165, 7.292], [0.0, 0.0, 7.292], [-6.748, 2.165, 7.292], [-4.499, 0.0, 7.292], [-8.998, 0.0, 7.292], [-11.247, 0.0, 7.0], [-8.998, 2.165, 7.0], [-4.499, 2.165, 7.0], [-2.25, 0.0, 7.0], [-6.748, 0.0, 7.0]]}, "structure_after_dft": {"cell_A": [[0.0, 4.329, 0.0], [-11.247, -2.165, 0.0], [0.0, 0.0, 27.241]], "symbols": ["B", "N", "B", "N", "B", "N", "B", "N", "B", "N", "B", "N", "B", "N", "B", "N", "B", "N", "Nb", "Nb", "Nb", "Nb", "Nb", "N", "N", "N", "N", "N", "Nb", "Nb", "Nb", "Nb", "Nb", "N", "N", "N", "N", "N", "Nb", "Nb", "Nb", "Nb", "Nb", "N", "N", "N", "N", "N", "Nb", "Nb", "Nb", "Nb", "Nb", "N", "N", "N", "N", "N", "Nb", "Nb", "Nb", "Nb", "Nb", "N", "N", "N", "N", "N"], "positions_A": [[-17.235, 0.627, 19.333], [-17.251, 2.069, 19.386], [-14.752, 0.623, 19.508], [-14.75, 2.068, 19.522], [-16.002, 2.793, 19.492], [-16.004, 4.234, 19.535], [-12.233, 0.623, 19.501], [-12.235, 2.068, 19.513], [-13.493, 2.784, 19.486], [-13.493, 4.232, 19.46], [-9.75, 0.627, 19.328], [-9.733, 2.069, 19.382], [-10.982, 2.793, 19.484], [-10.981, 4.234, 19.526], [-7.234, 0.617, 19.144], [-7.23, 2.069, 19.083], [-8.503, 2.782, 19.143], [-8.507, 4.234, 19.079], [-2.269, 2.157, 16.176], [-0.15, -0.007, 16.174], [-6.864, 2.156, 16.207], [-4.381, -0.006, 16.174], [-8.88, -0.011, 16.207], [0.009, 2.158, 16.424], [-9.088, 2.152, 16.413], [-4.526, 2.159, 16.436], [-2.264, -0.006, 16.548], [-6.666, -0.009, 16.421], [-2.25, 0.0, 14.184], [0.0, 2.165, 14.184], [-6.748, 0.0, 14.184], [-4.499, 2.165, 14.184], [-8.998, 2.165, 14.184], [0.0, 0.0, 14.106], [-8.998, 0.0, 14.106], [-4.499, 0.0, 14.106], [-2.25, 2.165, 14.106], [-6.748, 2.165, 14.106], [-2.25, 2.165, 11.943], [0.0, 0.0, 11.943], [-6.748, 2.165, 11.943], [-4.499, 0.0, 11.943], [-8.998, 0.0, 11.943], [0.0, 2.165, 11.897], [-8.998, 2.165, 11.897], [-4.499, 2.165, 11.897], [-2.25, 0.0, 11.897], [-6.748, 0.0, 11.897], [-2.25, 0.0, 9.624], [0.0, 2.165, 9.624], [-6.748, 0.0, 9.624], [-4.499, 2.165, 9.624], [-8.998, 2.165, 9.624], [-11.247, -2.165, 9.754], [-8.998, 0.0, 9.754], [-4.499, 0.0, 9.754], [-2.25, 2.165, 9.754], [-6.748, 2.165, 9.754], [-2.25, 2.165, 7.662], [0.0, 0.0, 7.662], [-6.748, 2.165, 7.662], [-4.499, 0.0, 7.662], [-8.998, 0.0, 7.662], [-11.247, 0.0, 7.331], [-8.998, 2.165, 7.331], [-4.499, 2.165, 7.331], [-2.25, 0.0, 7.331], [-6.748, 0.0, 7.331]]}}], "notes_on_the_results": {"notes": ["in the first cell, a second start, pressed to 2.2 Å from the contact, found no lower minimum close to it"]}, "run_times": ["starting structure from the learned potential PET-MAD, 2 runs (58 to 68 atoms): 57 to 62 s each on 16 vCPUs (AMD EPYC).", "r²SCAN+rVV10 relaxation in our DFT code, 4 runs (58 to 68 atoms): 90 to 1,219 s each on 16 vCPUs (AMD EPYC).", "r²SCAN+rVV10 single point in our DFT code (58 atoms): 100 s on 16 vCPUs (Intel Xeon).", "r²SCAN+rVV10 single points on the whole and its two parts in our DFT code, 2 runs (58 to 68 atoms): 72 to 122 s each on 16 vCPUs (AMD EPYC).", "r²SCAN+rVV10 single point in our DFT code (68 atoms): 65 s on 60 vCPUs (AMD EPYC)."]}